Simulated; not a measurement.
{"formula": "RbSnSbTe3", "space_group": "P2_1/m", "property": "effective masses", "method": {"name": "r²SCAN+rVV10 without spin–orbit coupling or phonons, as the bare bands' conductivity masses, averaged over each edge's carriers at 300 K", "program": "The DFT code and BoltzTraP2 26.3.1", "known_error": "In our tests against HSE06 with spin–orbit coupling, r²SCAN's mean masses were 8% off for the electrons of 12 semiconductors and 13% off for the holes of nine, which were mostly too light."}, "notes": ["A carrier's mass is the harmonic mean over directions.", "The distance to the next band is the least at one k-point, among the states within 0.1 eV of the edge.", "Spin–orbit coupling on its heavy atoms can change the masses markedly.", "Coordinates of k are in the reciprocal axes of the conventional cell.", "The remaining notes are on the crystal's structure and ground state.", "Without spin–orbit coupling, a narrow gap in r²SCAN+rVV10 of a compound of Sb, Te, Hg or Tl can be too wide as well as too narrow.", "With spin–orbit coupling a gap in r²SCAN+rVV10 is usually too narrow, so it needn't be nearer the real one than the gap without."], "structure": {"cell": {"a": 9.381, "b": 4.382, "c": 11.751, "beta": 109.91}, "sites": [["Rb", "2e", 0.2266, 0.25, 0.275], ["Sn", "2e", 0.1282, 0.25, 0.5524], ["Sb", "2e", 0.6337, 0.25, 0.1536], ["Te", "2e", 0.1192, 0.25, 0.7935], ["Te", "2e", 0.6076, 0.25, 0.8968], ["Te", "2e", 0.6501, 0.25, 0.4289]], "relaxed_in": "r²SCAN+rVV10", "starting_structure": "a calculated one from the Alexandria database"}, "values": {"electron_mass_mₑ": 0.39, "electron_masses_by_direction_mₑ": {"along b": 0.15, "along [101]": 1.2, "at 13° from [10−1]": 4.3}, "electron_density_of_states_mass_mₑ": 1.4, "effective_density_of_conduction_states_at_300_K_per_cm3": 4.3e+19, "conduction_bottom_at": "near k = (0.02, 0, −0.25)", "distance_to_the_next_conduction_band_eV": 0.24, "hole_mass_mₑ": 0.66, "hole_masses_by_direction_mₑ": {"along b": 0.44, "at 20° from [101]": 0.59, "at 6° from [10−1]": 1.6}, "hole_density_of_states_mass_mₑ": 1.1, "effective_density_of_valence_states_at_300_K_per_cm3": 3.1e+19, "valence_top_at": "Γ", "distance_to_the_next_valence_band_eV": 0.56}, "ground_state": {"method": "r²SCAN+rVV10", "program": "dft", "energy_above_hull_meV_per_atom": 12, "magnetic_order": "none"}, "run_times": {"this_property": ["r²SCAN+rVV10 single point with band energies, 6 runs (12 atoms, 48 k-points): from 15 s (bands at 39 k-points) to 31 s (bands at 320 k-points) on 16 vCPUs (Intel Xeon), summing to 2.5 min.", "r²SCAN+rVV10 single point with band energies (12 atoms, 48 k-points, bands at 2 k-points): 8 s on 4 vCPUs (AMD EPYC).", "BoltzTraP2, band interpolation and Boltzmann transport (12 atoms, 4 bands, 705 irreducible k-points): 15 s on 4 vCPUs (Intel Xeon).", "Together these used 41 vCPU-minutes."]}}